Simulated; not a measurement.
{"formula": "Li2NpF8", "space_group": "I4/mmm", "property": "electric field gradients and quadrupole couplings", "method": {"name": "r²SCAN+U (U = 1 eV on Np)", "program": "dft", "known_error": "In our tests on 74 crystals, none a known magnet or with a U, 83 quadrupole couplings lay typically 10% from the measured ones, but small ones can be far off, and in four salts with nearly degenerate d orbitals Fe's Mössbauer splittings were mostly 1.6 to 3 times too large."}, "notes": ["The gradients are for atoms at rest. Vzz is the tensor's principal value of largest size. A coupling is the size of eQVzz/h, for the isotope's tabulated quadrupole moment Q (Stone, IAEA, INDC(NDS)-0833, 2021).", "Spin–orbit coupling is left out, which can move the gradients at and beside Np. In our tests it moved some heavy elements' by next to nothing, and Bi's in Bi₂Se₃ by over half.", "The gradients are those of the magnetic state, whose order, uneven filling of the orbitals or slight distortion can give a site a gradient or an asymmetry that the structure's symmetry forbids. Where it makes a site's atoms differ, the largest is given. An NQR line leaves out the hyperfine field of that order, which would split it.", "The remaining notes are on the crystal's structure and ground state.", "The ground state's moments on neptunium are the spins alone, without the orbital moments that spin–orbit coupling brings. The real moments on neptunium, and their order, may be quite different, or they may vanish.", "With spin–orbit coupling a gap in r²SCAN+U is usually too narrow, so it needn't be nearer the real one than the gap without.", "r²SCAN+U can choose the wrong magnetic order, or give one to a crystal that really has none."], "caution": "The crystal's structure or ground state is in some doubt; see the notes after the results.", "structure": {"cell": {"a": 5.168, "c": 10.029}, "sites": [["Li", "4d", 0, 0.5, 0.25], ["Np", "2a", 0, 0, 0], ["F", "16m", 0.2338, 0.2338, 0.1233]], "relaxed_in": "r²SCAN+U (U = 1 eV on Np)", "starting_structure": "a guess, made by putting other elements into a structure that a learned potential had relaxed, and scaling its cell"}, "values": {"sites": {"Li": {"Vzz_1e21_V_per_m2": 0.014, "asymmetry": 0.0, "Vzz_axis": "along c", "isotope": "7Li", "quadrupole_coupling_size_MHz": 0.013, "highest_NQR_line_MHz": 0.007}, "Np": {"Vzz_1e21_V_per_m2": null}, "F": {"Vzz_1e21_V_per_m2": 9.35, "asymmetry": 0.07}}}, "ground_state": {"method": "r²SCAN+U", "program": "dft", "energy_above_hull_meV_per_atom": 145, "magnetic_order": "ferromagnetic", "kind_of_order_is_decided_in_this_method": false}, "notes_on_the_results": {"notes": ["In 10²¹ V/m², Vzz comes out as −8.88 (asymmetry 0.00) at Np. That isn't given as a value, since the f shell may be partly filled, and this calculation can't be relied on for which of its orbitals are filled.", "The remaining notes are on the crystal's structure and ground state.", "The magnetic order is undecided, since the lowest states are too close to rank with confidence.", "The gap depends on the order: in r²SCAN+U and on the same k-points, another state, with opposed spins and no net moment, has a gap that is 0.10 eV wider.", "The electrons with a U may settle in several states, and this is the lowest that a search found in this cell."]}, "run_times": {"this_property": ["r²SCAN+U single point with electric field gradients (11 atoms, 288 k-points, spin-polarised): 44 s on 4 vCPUs (Intel Xeon)."]}}